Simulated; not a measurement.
{"step": "Ir(hfac)* → Ir* + hfac*", "abbreviations": {"hfac": "hexafluoroacetylacetonate, C5HO2F6"}, "face": "Ir(100)", "about": "Part of a network of reactions for the thermal atomic layer deposition of Ir on itself. The slab was cut from the crystal at rev-vdW-DF2's lattice (a = 3.859 Å), and is 7.7 Å thick, with its lowest 60% of atoms held. In rev-vdW-DF2 its surface energy is 22% above that of the lowest face that was tried, (111). In rev-vdW-DF2's tests of this slab with Cl, CO and an adatom, a finer k-mesh than the energies' moved an energy of adsorption by up to 0.009 eV (0.5%), a wider cell (where the site was the same) by 0.02 eV (0.9%), and more held layers by 0.06 eV (3.3%), where the percentages are of those energies' mean size. This face is as it was cut. A real clean Ir(100) takes on a denser, nearly hexagonal top layer, which many adsorbates undo, and which wasn't calculated.", "method": "Plane-wave PAW DFT in our DFT code. rev-vdW-DF2 made the structures and vibrations, from starts that learned potentials proposed, and r²SCAN+rVV10, optB88-vdW and RPBE are single points on those structures. optB88-vdW is close kin to rev-vdW-DF2, so their agreement shows little, and RPBE has no dispersion, so it binds large fragments too weakly. A star marks what is adsorbed. Each fragment is alone in its cell on a clean face, where a film that grows is crowded and rough. Energies are electronic, with no zero-point energy unless they say so. The slab is Ir125, with its lowest 75 atoms held, in a cell of 1.86 nm² by 25 Å, with a dipole correction. Its k-mesh is 2×2 shifted for structures and 3×3 shifted for energies, which are extrapolated from a Gaussian smearing of 0.2 eV. Each energy had a search for lower electronic states. rev-vdW-DF2's also tested for a magnet, and the other methods have spin only where it found one. Wavenumbers are with the slab held still, so by the reduced mass the stretch of a bond to one of its atoms is too low, by up to about half where that atom is much the lighter. Reactants and products are each at their lowest found, and apart, from runs that aren't among those timed here. Atoms count as bonded within 1.22 times the sum of their covalent radii plus 0.1 Å, and hollows of different stacking aren't told apart.", "search": "The learned potential PET-MAD began 32 scans, and refined the lowest, which it also tried at 24 other places. Another learned potential climbed from 32 copies of the lowest tops. DFT tried 1 of the lowest paths, and a lower one may exist. Moves between sites and conformers are taken to be faster than the step. One calculator jumped between all these structures, which is the likely cause of any warning on its trajectory's energy.", "known_errors": ["Against 15 barriers of small molecules on Ru, Rh, Ir and NiAl, derived from measurements (three are those of functionals that match molecular beams, one of them RPBE), the mean absolute error was 0.41 eV (46% of the mean size) in rev-vdW-DF2, 0.50 (55%) in r²SCAN+rVV10, 0.35 (39%) in optB88-vdW and 0.16 (18%) in RPBE. On average rev-vdW-DF2 put the 7 from the gas 0.56 eV (77%) too low, the 5 splittings on the surface 0.29 eV (31%) too low and the 3 recombinations 0.28 eV (22%) too high. In rev-vdW-DF2, 29 differences between them of over 0.2 eV (0.87 on average) were 58% off, and 86% had the right sign. So rev-vdW-DF2 missed our pass mark (0.2 eV and 25%, with differences under 50% off and 85% right in sign). RPBE met it. Trends between faces are barely tested. No measured case had a halogen, a precursor or a large ligand, or was on Mo or a silicide.", "In all 26 whole reactions that were checked against tabulated enthalpies (of metal halides, carbonyls and RuO₄), all four methods put the way from the gaseous precursor to the film too far uphill, by a mean 1.6 to 1.9 eV a molecule (47% to 57% of the mean size). Their spread doesn't show this error, and how it's shared among the steps is unknown.", "A random 162 steps were searched again on PET-MAD alone, about three times as hard and from another seed. In rev-vdW-DF2 its top was over 0.1 eV lower (about 14% of a typical barrier) in 24, and that much higher in 11. Only 10 of the lower ones were converged saddles that lead to the products, and those were at most 0.5 eV lower.", "As a test of the program alone, VASP made r²SCAN+rVV10 single points on the same structures for 1099 steps of smaller fragments without spin. Its barriers differed from our DFT code's by a mean 0.004 eV (0.6% of their mean size), and by at most 0.03."], "outcome": "In DFT a rough band between a minimum of the reactants and one of the products showed no saddle above both, so the top is the highest minimum on it.", "top_above_the_reactants_eV": {"rev-vdW-DF2": 0.79, "r²SCAN+rVV10": 0.86, "optB88-vdW": 0.75, "RPBE": 0.66, "range": "0.20 eV, 26% of their mean size (0.11 eV without RPBE)"}, "reaction_energy_eV": {"rev-vdW-DF2": -0.15, "r²SCAN+rVV10": -0.05, "optB88-vdW": -0.18, "RPBE": -0.31, "range": "0.26 eV, 151% of their mean size (0.13 eV without RPBE)", "signs": "agree"}, "rates": {"about": "By transition-state theory, at kT/h over the highest in free energy of the top and the two sides, with no tunnelling, diffusion or count of equivalent paths. Where two fragments meet, a constant is per site, and is to be multiplied by both coverages. The adsorbate's atoms vibrate harmonically on a rigid slab, with imaginary modes and those under 50 cm⁻¹ raised to that, which understates the entropy of what is loosely bound.", "°C": [200, 300, 400], "forward": {"rev-vdW-DF2_zero_point_change_to_the_top_eV": -0.01, "rev-vdW-DF2_prefactor_over_the_top_at_300_°C_per_s": "7.0e+13", "log10_rate_constant_per_s": {"rev-vdW-DF2": [5.4, 6.9, 8.0], "r²SCAN+rVV10": [4.6, 6.3, 7.5], "optB88-vdW": [5.9, 7.3, 8.4], "RPBE": [6.8, 8.1, 9.1], "range": [2.2, 1.8, 1.6], "range_without_RPBE": [1.3, 1.0, 0.9]}}, "backward": {"rev-vdW-DF2_zero_point_change_to_the_top_eV": -0.01, "rev-vdW-DF2_prefactor_over_the_top_at_300_°C_per_s": "2.8e+13", "log10_rate_constant_per_s": {"rev-vdW-DF2": [3.3, 5.2, 6.5], "r²SCAN+rVV10": [3.7, 5.5, 6.7], "optB88-vdW": [3.5, 5.3, 6.6], "RPBE": [3.1, 5.0, 6.3], "range": [0.6, 0.5, 0.4], "range_without_RPBE": [0.4, 0.3, 0.2]}}}, "in_rev-vdW-DF2": {"apart": {"Ir(hfac)*": "Ir to 4 Ir; C to 1 Ir (×3); O to 2 Ir", "Ir*": "Ir to 4 Ir", "hfac*": "O to 1 Ir (×2); C to 1 Ir (×2); C to 2 Ir"}, "along_the_path": {"before": {"eV_against_the_top_on_the_structures_mesh": -0.69, "parting_Ir1–O7_Å": 2.62, "bonded": "Ir to 4 Ir; O to 1 Ir (×2); C to 1 Ir (×2); C to 2 Ir"}, "top": {"eV_against_the_top_on_the_structures_mesh": 0.0, "parting_Ir1–O7_Å": 3.23, "bonded": "Ir to 4 Ir; O to 1 Ir; C to 1 Ir (×3); O to 2 Ir"}, "after": {"eV_against_the_top_on_the_structures_mesh": 0.0, "parting_Ir1–O7_Å": 3.23, "bonded": "Ir to 4 Ir; O to 1 Ir; C to 1 Ir (×3); O to 2 Ir"}}, "at_the_top": {"bonds_to_the_slab_Å": {"Ir1–Ir(s)": [2.48, 2.55, 2.57, 2.58], "O2–Ir(s)": [2.08], "C3–Ir(s)": [2.29], "C4–Ir(s)": [2.13], "C6–Ir(s)": [2.14], "O7–Ir(s)": [2.13, 2.27]}, "own_bonds_Å": {"O2–C3": 1.31, "C3–C4": 1.48, "C4–C6": 1.49, "C6–O7": 1.35, "C6–C8": 1.54, "C8–F9": 1.35, "C8–F10": 1.36, "C8–F11": 1.34, "C3–C12": 1.54, "C12–F13": 1.35, "C12–F14": 1.36, "C12–F15": 1.34}, "bader_charge_e": -1.01, "bader_charges_e": {"Ir1": -0.04, "O2": -0.97, "C3": 0.65, "C4": -0.09, "C6": 0.53, "O7": -0.96, "C8": 1.77, "F9": -0.63, "F10": -0.61, "F11": -0.63, "C12": 1.76, "F13": -0.64, "F14": -0.61, "F15": -0.64}, "work_function_eV": {"clean": 5.81, "with_it": 5.68}, "d_band_centre_of_the_bonded_atoms_when_clean_eV": -2.03, "largest_move_of_a_slab_atom_Å": 0.19, "wavenumbers_cm-1": "23 44 54 57 61 81 88 103 107 128 153 178 200 210 256 304 327 357 387 415 434 470 491 522 547 556 588 631 674 721 767 793 925 976 1012 1056 1073 1115 1126 1176 1207 1226 1308 1353 3031", "structure_Å": "Ir1 0.00 0.00 1.70; O2 1.33 -3.60 2.13; C3 2.45 -4.29 2.19; C4 3.79 -3.69 2.08; H5 4.55 -4.18 2.70; C6 3.93 -2.21 2.08; O7 2.92 -1.38 1.73; C8 4.77 -1.64 3.23; F9 5.98 -2.25 3.29; F10 4.13 -1.89 4.40; F11 4.96 -0.32 3.14; C12 2.37 -5.53 3.11; F13 3.42 -6.37 2.97; F14 2.40 -5.07 4.39; F15 1.24 -6.24 2.97; Ir(s) -1.33 1.31 0.07; Ir(s) -1.31 -1.49 0.05; Ir(s) 1.46 1.30 0.06; Ir(s) 1.36 -1.46 0.08; Ir(s) 1.40 -4.28 0.16; Ir(s) 4.20 -4.21 0.05; Ir(s) 4.31 -1.43 0.12"}}, "notes": ["Whatever has over nine atoms other than H is in a wider cell than the rest. Each energy is taken against its own cell's clean slab."], "run_times": ["a search for a fragment's poses with the learned potential PET-MAD (140 atoms): 1,617 s on 16 vCPUs (AMD EPYC).", "a search for a step's saddles with the learned potential PET-MAD (140 atoms): 5,686 s on 16 vCPUs (Intel Xeon).", "rev-vdW-DF2 search for a saddle and its ends in our DFT code, with the learned potential PET-MAD choosing the steps (140 atoms): 5,136 s on 16 vCPUs (Intel Xeon).", "rev-vdW-DF2 relaxation of a slab in our DFT code (125 atoms): 186 s on 16 vCPUs (Intel Xeon).", "a run of our DFT code that needed more memory, 2 runs (125 to 140 atoms): 290 to 450 s each on 16 vCPUs (Intel Xeon).", "rev-vdW-DF2 single point on a slab in our DFT code, with a search for lower electronic states, 2 runs (125 to 140 atoms): 863 to 1,722 s each on 32 vCPUs (Intel Xeon).", "r²SCAN+rVV10 single point on a slab in our DFT code, with a search for lower electronic states, 2 runs (125 to 140 atoms): 405 to 609 s each on 16 vCPUs (AMD EPYC, Intel Xeon).", "optB88-vdW single point on a slab in our DFT code, with a search for lower electronic states, 2 runs (125 to 140 atoms): 155 to 236 s each on 16 vCPUs (AMD EPYC).", "RPBE single point on a slab in our DFT code, with a search for lower electronic states, 2 runs (125 to 140 atoms): 231 to 410 s each on 16 vCPUs (Intel Xeon).", "rev-vdW-DF2 single point on a slab in our DFT code, with a search for lower electronic states (125 atoms): 291 s on 16 vCPUs (Intel Xeon).", "searches for saddles and their ends with a learned potential, and not DFT (140 atoms): 11 s on one shared H100.", "rev-vdW-DF2 force constants of an adsorbate by finite differences in our DFT code, 3 runs (140 atoms): 1,666 to 3,388 s each on 16 vCPUs (AMD EPYC, Intel Xeon)."]}